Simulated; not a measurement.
{"step": "Co(CO)3(NO)* + O* → Co(CO)2(NO)* + CO2*", "face": "Co(0001)", "about": "Part of a network of reactions for the thermal atomic layer deposition of Co on itself. The slab was cut from the crystal at rev-vdW-DF2's lattice (a = 2.478, c = 4.003 Å), and is 6.0 Å thick, with its lowest 50% of atoms held. It's a magnet in rev-vdW-DF2, with up to 1.7 μB on an atom, and the learned potentials that proposed its structures take no spin. In rev-vdW-DF2's tests of this slab with Cl, CO and an adatom, a finer k-mesh than the energies' moved an energy of adsorption by up to 0.02 eV (1.2%), a wider cell (where the site was the same) by 0.01 eV (0.7%), and more held layers by 0.02 eV (0.9%), where the percentages are of those energies' mean size. r²SCAN+rVV10 makes the clean slab a stronger magnet than rev-vdW-DF2 does (1.80 μB an atom against 1.67), and can stand apart on it: counted from CH₄ and H₂, it puts a C atom 0.67 eV higher, against at most 0.13 on the pure metals without spin.", "method": "Plane-wave PAW DFT in our DFT code. rev-vdW-DF2 made the structures and vibrations, from starts that learned potentials proposed, and r²SCAN+rVV10, optB88-vdW and RPBE are single points on those structures. optB88-vdW is close kin to rev-vdW-DF2, so their agreement shows little, and RPBE has no dispersion, so it binds large fragments too weakly. A star marks what is adsorbed. Each fragment is alone in its cell on a clean face, where a film that grows is crowded and rough. Energies are electronic, with no zero-point energy unless they say so. The slab is Co100, with its lowest 50 atoms held, in a cell of 1.33 nm² by 25 Å, with a dipole correction. Its k-mesh is 2×2 shifted for structures and 2×2 shifted for energies, which are extrapolated from a Gaussian smearing of 0.2 eV. Each energy had a search for lower electronic states. rev-vdW-DF2's also tested for a magnet, and the other methods have spin only where it found one. Wavenumbers are with the slab held still, so by the reduced mass the stretch of a bond to one of its atoms is too low, by up to about half where that atom is much the lighter. Reactants and products are each at their lowest found, and apart, from runs that aren't among those timed here. For a metal complex that any cycle doses, a whole silane, H2, O2, O3 and N2O, that is only among the forms in which it lands from the gas. Atoms count as bonded within 1.22 times the sum of their covalent radii plus 0.1 Å, and hollows of different stacking aren't told apart.", "search": "The learned potential PET-MAD began 36 scans and 80 guesses with the bonds half made, and refined the lowest. Another learned potential climbed from 32 copies of the lowest tops. DFT tried 3 of the lowest paths, and a lower one may exist. Moves between sites and conformers are taken to be faster than the step. One calculator jumped between all these structures, which is the likely cause of any warning on its trajectory's energy.", "known_errors": ["Against 15 barriers of small molecules on Ru, Rh, Ir and NiAl, derived from measurements (three are those of functionals that match molecular beams, one of them RPBE), the mean absolute error was 0.41 eV (46% of the mean size) in rev-vdW-DF2, 0.50 (55%) in r²SCAN+rVV10, 0.35 (39%) in optB88-vdW and 0.16 (18%) in RPBE. On average rev-vdW-DF2 put the 7 from the gas 0.56 eV (77%) too low, the 5 splittings on the surface 0.29 eV (31%) too low and the 3 recombinations 0.28 eV (22%) too high. In rev-vdW-DF2, 29 differences between them of over 0.2 eV (0.87 on average) were 58% off, and 86% had the right sign. So rev-vdW-DF2 missed our pass mark (0.2 eV and 25%, with differences under 50% off and 85% right in sign). RPBE met it. Trends between faces are barely tested. No measured case had a halogen, a precursor or a large ligand, or was on Mo or a silicide.", "In all 26 whole reactions that were checked against tabulated enthalpies (of metal halides, carbonyls and RuO₄), all four methods put the way from the gaseous precursor to the film too far uphill, by a mean 1.6 to 1.9 eV a molecule (47% to 57% of the mean size). Their spread doesn't show this error, and how it's shared among the steps is unknown.", "A random 162 steps were searched again on PET-MAD alone, about three times as hard and from another seed. In rev-vdW-DF2 its top was over 0.1 eV lower (about 14% of a typical barrier) in 24, and that much higher in 11. Only 10 of the lower ones were converged saddles that lead to the products, and those were at most 0.5 eV lower.", "As a test of the program alone, VASP made r²SCAN+rVV10 single points on the same structures for 1099 steps of smaller fragments without spin. Its barriers differed from our DFT code's by a mean 0.004 eV (0.6% of their mean size), and by at most 0.03."], "outcome": "On the lowest proposed path DFT couldn't converge this step's saddle, so the barrier is only an estimate, which may be too high or too low. The top is no stationary point: DFT relaxed it with its reacting coordinates held where PET-MAD's path was highest, and with springs on any other bond within the adsorbate that was about to part. ", "reaction_energy_eV": {"rev-vdW-DF2": 1.02, "r²SCAN+rVV10": 0.79, "optB88-vdW": 0.98, "RPBE": 0.36, "range": "0.66 eV, 84% of their mean size (0.23 eV without RPBE)", "signs": "agree"}, "in_rev-vdW-DF2": {"apart": {"Co(CO)3(NO)*": "Co to 2 Co; C to 3 Co (×2); O to 1 Co (×2); N to 3 Co", "O*": "O to 3 Co", "Co(CO)2(NO)*": "Co to 3 Co; C to 3 Co; C to 2 Co; N to 3 Co", "CO2*": "no bond to the slab"}, "at_the_top": {"bonds_to_the_slab_Å": {"Co1–Co(s)": [2.3, 2.34, 2.69], "C4–Co(s)": [1.96, 2.29], "C6–Co(s)": [1.91, 2.21, 2.23], "N8–Co(s)": [1.86, 1.95, 2.31], "O9–Co(s)": [2.03], "O10–Co(s)": [2.02, 2.1]}, "own_bonds_Å": {"Co1–C2": 1.78, "C2–O3": 1.15, "C4–O5": 1.21, "Co1–C6": 1.89, "C6–O7": 1.22, "Co1–N8": 1.83, "N8–O9": 1.29, "C4–O10": 1.32}, "bader_charge_e": -1.85, "bader_charges_e": {"Co1": 0.54, "C2": 0.91, "O3": -1.08, "C4": 1.36, "O5": -1.06, "C6": 0.47, "O7": -1.06, "N8": -0.36, "O9": -0.5, "O10": -1.06}, "work_function_eV": {"clean": 5.22, "with_it": 5.81}, "d_band_centre_of_the_bonded_atoms_when_clean_eV": -1.39, "moment_of_the_cell_μB": {"clean": 165.6, "with_it": 162.94}, "largest_move_of_a_slab_atom_Å": 0.13}}, "notes": ["Whatever has over nine atoms other than H is in a wider cell than the rest. Each energy is taken against its own cell's clean slab."], "doubts": ["Some of these results are doubtful; see the notes after them."], "notes_on_the_results": {"doubts": ["Co(CO)3(NO)* has a ligand that touches its Co only by another atom than the usual N, which is 2.54 Å away.", "Co(CO)2(NO)* has a ligand that touches its Co only by another atom than the usual N, which is 2.62 Å away.", "The top changes the cell's moment by -2.7 μB in rev-vdW-DF2, but by -0.0 in r²SCAN+rVV10, so their magnetic states may differ."]}, "run_times": ["a search for a fragment's poses with the learned potential PET-MAD (109 atoms): 2,447 s on 16 vCPUs (AMD EPYC).", "a search for a step's saddles with the learned potential PET-MAD (110 atoms): 5,412 s on 16 vCPUs (AMD EPYC).", "rev-vdW-DF2 search for a saddle and its ends in our DFT code, with the learned potential PET-MAD choosing the steps (110 atoms): 17,510 s on 16 vCPUs (AMD EPYC).", "rev-vdW-DF2 relaxation of a slab in our DFT code (100 atoms): 225 s on 16 vCPUs (AMD EPYC).", "rev-vdW-DF2 single point on a slab in our DFT code, with a search for lower electronic states, 3 runs (100 to 110 atoms): 394 to 685 s each on 16 vCPUs (AMD EPYC, Intel Xeon).", "r²SCAN+rVV10 single point on a slab in our DFT code, with a search for lower electronic states, 2 runs (100 to 110 atoms): 813 to 836 s each on 16 vCPUs (AMD EPYC, Intel Xeon).", "optB88-vdW single point on a slab in our DFT code, with a search for lower electronic states, 2 runs (100 to 110 atoms): 289 to 459 s each on 16 vCPUs (AMD EPYC).", "RPBE single point on a slab in our DFT code, with a search for lower electronic states, 2 runs (100 to 110 atoms): 297 to 351 s each on 16 vCPUs (AMD EPYC).", "searches for saddles and their ends with a learned potential, and not DFT (110 atoms): 29 s on one shared H100.", "rev-vdW-DF2 force constants of an adsorbate by finite differences in our DFT code, 2 runs (110 atoms): 2,912 to 3,381 s each on 16 vCPUs (Intel Xeon)."]}